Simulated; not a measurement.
{"formula": "VPt12In3", "space_group": "P4/mmm", "property": "a calculation that gave no result", "of": {"calculation": "the spins' linear response", "settings": {"transition": "Curie", "functional": "r2SCAN"}}, "method": {"name": "the spins' linear response, for the crystal as relaxed in r²SCAN", "program": "dft"}, "notes": ["The remaining notes are on the crystal's structure and ground state.", "r²SCAN can give a metal moments that are too large, or that the real one lacks, and can choose the wrong order."], "caution": "The crystal's structure or ground state is in some doubt; see the notes after the results.", "structure": {"cell": {"a": 3.982, "c": 15.951}, "sites": [["V", "1a", 0, 0, 0], ["Pt", "1c", 0.5, 0.5, 0], ["Pt", "1d", 0.5, 0.5, 0.5], ["Pt", "2h", 0.5, 0.5, 0.2447], ["Pt", "4i", 0, 0.5, 0.1166], ["Pt", "4i", 0, 0.5, 0.3731], ["In", "1b", 0, 0, 0.5], ["In", "2g", 0, 0, 0.2478]], "relaxed_in": "r²SCAN", "starting_structure": "a calculated one from the Alexandria database"}, "ground_state": {"method": "r²SCAN", "program": "dft", "energy_above_hull_meV_per_atom": 0, "magnetic_order": "ferromagnetic", "kind_of_order_is_decided_in_this_method": false}, "notes_on_the_results": {"notes": ["The calculation in r²SCAN gave no ordering temperature. The response couldn't be completed, as happens where a moment dies on the finer mesh or the state is unstable, so there are no values.", "The remaining notes are on the crystal's structure and ground state.", "The magnetic order is undecided, since the lowest states are too close to rank with confidence."]}, "run_times": {"this_calculation": ["r²SCAN single point (16 atoms, 64 k-points, spin-polarised, light settings): 19 s on 4 vCPUs (Intel Xeon).", "r²SCAN single point with exchange couplings, stopped by an error (16 atoms, 400 k-points, spin-polarised): 4.8 min on 16 vCPUs (Intel Xeon).", "Together these used 77 vCPU-minutes."]}}